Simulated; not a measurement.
{"formula": "SrCo3(P2O7)2", "space_group": "P2_1/c", "property": "magnetic ordering temperature, exchange couplings and magnons", "method": {"name": "r²SCAN+U (U = 2.3 eV on Co) fit to collinear orders' energies, with a classical Monte Carlo", "program": "The DFT code and UppASD 6.0.2", "known_error": "On oxides and fluorides with a U it was mostly too low, and came within a quarter of the measured ordering temperature for 7 of 9 in our first test but only 1 of 11 in a second, where it gave 0.1 to 2 times the measured one, and it was far too high for a ferromagnetic iodide."}, "notes": ["The couplings are from the energies of collinear orders, with the relaxed crystal held. 24 runs were made, in cells of up to 88 atoms. The k-meshes have 12 to 27 points.", "The magnons are from linear spin-wave theory without anisotropy.", "The Curie–Weiss temperature is much rougher than an ordering temperature, and can have the wrong sign where couplings compete.", "A coupling's neighbours are the number of such pairs that an atom of its first site has, on average.", "With the same couplings, quantum spins S would have mean-field and Curie–Weiss temperatures (S + 1)/S times as large as these classical ones.", "With a U the couplings and magnons may still be too strong. Classical spins order too low, which can hide that in the temperature.", "An element's sites are numbered as they come in the structure.", "The remaining notes are on the crystal's structure and ground state.", "In our tests on oxides, the gap in r²SCAN with a U missed measured ones by 0.5 eV on average, and was about as often too wide as too narrow.", "r²SCAN+U can choose the wrong magnetic order, or give one to a crystal that really has none."], "structure": {"cell": {"a": 7.483, "b": 7.739, "c": 9.539, "beta": 112.11}, "sites": [["Sr", "2a", 0, 0, 0], ["Co", "2b", 0.5, 0, 0], ["Co", "4e", 0.3137, 0.1257, 0.4731], ["P", "4e", 0.1037, 0.0571, 0.7022], ["P", "4e", 0.3889, 0.704, 0.1941], ["O", "4e", 0.098, 0.5164, 0.8051], ["O", "4e", 0.122, 0.1784, 0.5843], ["O", "4e", 0.1832, 0.629, 0.179], ["O", "4e", 0.2295, 0.1161, 0.8642], ["O", "4e", 0.3438, 0.6242, 0.6125], ["O", "4e", 0.4735, 0.5776, 0.1134], ["O", "4e", 0.5003, 0.711, 0.3646]], "relaxed_in": "r²SCAN+U (U = 2.3 eV on Co)", "starting_structure": "a measured one from the Crystallography Open Database"}, "values": {"neel_temperature_K": 11, "mean_field_temperature_K": 15, "curie_weiss_temperature_K": -2.7, "model_keeps_the_order": true, "magnon_bandwidth_meV": 3.9, "fastest_magnon_speed_km_per_s": 0.98, "slowest_magnon_speed_km_per_s": 0.57, "mean_spins_with_what_they_induce_μB": {"Co1": 3.0, "Co2": 3.0}, "chief_couplings": [{"pair": "Co1–Co2", "distance_Å": 3.18, "neighbours": 2, "spins": "parallel", "J_meV": 0.97}, {"pair": "Co1–Co2", "distance_Å": 4.78, "neighbours": 2, "spins": "opposed", "J_meV": -0.58}, {"pair": "Co1–Co2", "distance_Å": 5.02, "neighbours": 2, "spins": "parallel", "J_meV": 0.01}, {"pair": "Co1–Co2", "distance_Å": 5.29, "neighbours": 2, "spins": "opposed", "J_meV": -0.02}, {"pair": "Co1–Co2", "distance_Å": 6.14, "neighbours": 2, "spins": "opposed", "J_meV": -0.6}, {"pair": "Co1–Co2", "distance_Å": 6.83, "neighbours": 2, "spins": "parallel", "J_meV": -0.02}, {"pair": "Co2–Co2", "distance_Å": 3.28, "neighbours": 1, "spins": "parallel", "J_meV": 0.32}, {"pair": "Co2–Co2", "distance_Å": 5.14, "neighbours": 2, "spins": "opposed", "J_meV": -0.14}, {"pair": "Co2–Co2", "distance_Å": 5.28, "neighbours": 1, "spins": "parallel", "J_meV": -0.02}, {"pair": "Co2–Co2", "distance_Å": 6.29, "neighbours": 2, "spins": "opposed", "J_meV": 0.03}, {"pair": "Co2–Co2", "distance_Å": 6.33, "neighbours": 2, "spins": "opposed", "J_meV": -0.13}, {"pair": "Co2–Co2", "distance_Å": 6.37, "neighbours": 1, "spins": "parallel", "J_meV": 0.02}, {"pair": "Co2–Co2", "distance_Å": 7.06, "neighbours": 2, "spins": "opposed", "J_meV": 0.0}, {"pair": "Co1–Co1", "distance_Å": 6.14, "neighbours": 4, "spins": "opposed", "J_meV": -0.21}]}, "ground_state": {"method": "r²SCAN+U", "program": "dft", "energy_above_hull_meV_per_atom": 0, "magnetic_order": "antiferromagnetic"}, "notes_on_the_results": {"notes": ["They are fitted to E = −Σ J e·e over pairs of unit vectors, so a positive J favours parallel spins. There are 16 couplings, out to 7.5 Å, which take in those of longer bonds. Of the couplings, 2 are too small to tell from none, and taken as none. The fit misses the energies by 0.00 meV per spin, where those energies span 2.9 meV per spin.", "All of one atom's couplings add up to: Co1 +5.18, Co2 +2.98 meV. In such a sum each counts as positive where it favours this order. In the model, parallel spins lie 2.2 meV per spin above this order, with the structure held.", "In the model this order is stable against every small turn, so no spiral, canting or other order lies lower."]}, "run_times": {"this_property": ["r²SCAN+U single point, 24 runs (spin-polarised): from 19 s (44 atoms, 3×3×3 k-mesh) to 74 s (88 atoms, 12 k-points) on 16 vCPUs (AMD EPYC), summing to 17 min.", "UppASD, classical Heisenberg Monte Carlo temperature scan with the model's ground state and spin waves (6 spins and 50 couplings per cell, supercells of some thousands of spins): 16 s on 16 vCPUs (Intel Xeon).", "Together these used 4.7 vCPU-hours."]}}